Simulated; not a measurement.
{"formula": "WSe2", "space_group": "R3m", "property": "Seebeck coefficient against doping and temperature", "of": {"carriers": "holes"}, "method": {"name": "Boltzmann equation at a constant relaxation time, on HSE06's bands with spin–orbit coupling, as our own script fitted them to its levels and r²SCAN's", "program": "The DFT code and BoltzTraP2 26.3.1", "known_error": "In our only tests with gaps over 1 eV in r²SCAN, on three oxides and TiCoSb, whose gaps reach 2.2 eV, it fell short of all 14 measured coefficients, typically by a third."}, "notes": ["BoltzTraP2 interpolated the bands from 372 k-points that symmetry leaves distinct, and misses further points near the edges by about 1 meV.", "Each mass is that of one parabolic band with as many holes and the same conductivity or Seebeck coefficient.", "The values without an axis are for grains of all orientations side by side.", "While one sign of carrier conducts, the coefficient depends on how the relaxation time changes with energy, and not on its length. The second set of values has scattering in proportion to the density of states, which in doped crystals missed measurements by more, nearly always falling short, and sometimes had the wrong sign.", "The highest power factor is sought among the dopings of 10¹⁷ to 10²¹ per cm³ that give the coefficient the carriers' own sign, and leave the Fermi level within 0.5 eV of the gap.", "Doping only moves the Fermi level in the static crystal's bands, which is crude at 10²¹ per cm³. Phonon drag and polarons are left out, and whether the crystal can be so doped or so heated isn't calculated.", "The remaining notes are on the crystal's structure and ground state.", "The gap in r²SCAN+rVV10 is typically 20 to 30% too narrow, by our tests.", "With spin–orbit coupling a gap in r²SCAN+rVV10 is usually too narrow, so it needn't be nearer the real one than the gap without."], "structure": {"cell": {"a": 3.302, "c": 19.741}, "sites": [["W", "3a", 0, 0, 0], ["Se", "3a", 0, 0, 0.2491], ["Se", "3a", 0, 0, 0.4177]], "relaxed_in": "r²SCAN+rVV10", "starting_structure": "a calculated one from the Alexandria database"}, "values": {"net_doping_per_cm3": [1e+18, 1e+19, 1e+20, 1e+21], "seebeck_coefficient_microvolt_per_K": {"300 K": [504, 313, 156, 32], "600 K": [614, 416, 226, 64], "900 K": [661, 464, 269, 94]}, "seebeck_coefficient_with_scattering_by_density_of_states_microvolt_per_K": {"300 K": [408, 218, 88, 17], "600 K": [533, 338, 166, 37], "900 K": [598, 402, 215, 57]}, "seebeck_coefficient_by_axis_microvolt_per_K": {"a": {"300 K": [517, 326, 164, 31], "600 K": [621, 423, 230, 63], "900 K": [664, 467, 270, 92]}, "c": {"300 K": [466, 273, 119, 37], "600 K": [580, 384, 202, 74], "900 K": [644, 450, 260, 109]}}, "conductivity_over_relaxation_time_1e18_per_ohm_m_s": {"300 K": [0.04, 0.41, 4.3, 38], "600 K": [0.042, 0.42, 4.2, 37], "900 K": [0.041, 0.4, 4.0, 35]}, "conductivity_over_relaxation_time_by_axis_1e18_per_ohm_m_s": {"a": {"300 K": [0.046, 0.47, 5.3, 49], "600 K": [0.052, 0.52, 5.3, 47], "900 K": [0.051, 0.51, 5.1, 45]}, "c": {"300 K": [0.029, 0.29, 2.3, 15], "600 K": [0.022, 0.22, 2.0, 15], "900 K": [0.019, 0.19, 1.8, 15]}}, "undoped_seebeck_coefficient_microvolt_per_K": {"900 K": -113}, "undoped_seebeck_coefficient_with_scattering_by_density_of_states_microvolt_per_K": {"900 K": -88}, "undoped_seebeck_coefficient_by_axis_microvolt_per_K": {"a": {"900 K": -4}, "c": {"900 K": -441}}, "undoped_conductivity_over_relaxation_time_1e18_per_ohm_m_s": {"900 K": 0.0023}, "undoped_conductivity_over_relaxation_time_by_axis_1e18_per_ohm_m_s": {"a": {"900 K": 0.0025}, "c": {"900 K": 0.0017}}, "undoped_carriers_of_each_sign_per_cm3": {"900 K": 2.5e+16}, "fermi_level_below_the_valence_band_top_eV": {"300 K": [-0.07, -0.01, 0.08, 0.29], "600 K": [-0.22, -0.1, 0.04, 0.29], "900 K": [-0.39, -0.21, -0.02, 0.27]}, "conductivity_mass_in_electron_masses": {"300 K": [0.7, 0.69, 0.65, 0.74], "600 K": [0.67, 0.67, 0.67, 0.77], "900 K": [0.7, 0.7, 0.7, 0.8]}, "seebeck_mass_in_electron_masses": {"300 K": [1.1, 1.1, 1.4, 1.1], "600 K": [1.3, 1.3, 1.3, 1.1], "900 K": [1.2, 1.2, 1.2, 1.1]}, "highest_power_factor_over_relaxation_time_1e10_W_per_m_K2_s": {"300 K": 11, "600 K": 25, "900 K": 38}, "doping_at_that_power_factor_per_cm3": {"300 K": 2e+20, "600 K": 2e+20, "900 K": 4e+20}, "seebeck_coefficient_at_that_power_factor_microvolt_per_K": {"300 K": 129, "600 K": 157, "900 K": 161}, "gap_of_these_bands_eV": 1.36}, "ground_state": {"method": "r²SCAN+rVV10", "program": "dft", "energy_above_hull_meV_per_atom": 0, "magnetic_order": "none"}, "notes_on_the_results": {"notes": ["The bands are r²SCAN's, corrected by a fit to HSE06's own levels at 68 k-points. Near the edges the fit misses a point that is left out of it by about 5 meV, on average.", "The bands have a gap of 1.36 eV, against a gap of 1.03 eV in r²SCAN with spin–orbit coupling.", "Within 0.3 eV of their top, the valence bands have maxima at the zone-boundary point k = (0, 0, 1.5) (one valley) and at a point near k = (0.33, 0.33, 0.5) (2 valleys, in one spin–orbit branch, 0.08 eV lower). Here k is in the reciprocal axes of the conventional cell. Valleys with a barrier of under 15 meV between them count as one. Where the coupling parts the spins, a valley that is named for a point may lie beside it.", "The undoped values hang on the gap, and the coefficient above all on the assumption that electrons and holes have the same relaxation time. At 900 K they hold only for a perfect crystal, since a real one's defects can outnumber so few carriers. At 300 and 600 K the gap is too wide for the sums to give them."]}, "run_times": {"this_property": ["r²SCAN single point, 2 runs (3 atoms): 5 s (196 k-points) and 8 s (722 k-points) on 4 vCPUs (AMD EPYC).", "r²SCAN single point with band energies, 3 runs (3 atoms, 196 k-points): from 5 s (bands at 26 k-points) to 8 s (bands at 112 k-points) on 4 vCPUs (AMD EPYC), summing to 19 s.", "r²SCAN+SOC single point with band energies, 5 runs (3 atoms, 196 k-points): from 14 s (bands at 20 k-points) to 23 s (bands at 176 k-points) on 4 vCPUs (AMD EPYC), summing to 92 s.", "Gaussian-process model of a hybrid's correction to the bands, 3 runs: 2 s each on 4 vCPUs (AMD EPYC), summing to 6 s.", "HSE06+SOC single point with band energies, 2 runs (3 atoms, 128 k-points, light settings): 60 s (bands at 28 k-points) and 64 s (bands at 20 k-points) on 16 vCPUs (AMD EPYC).", "BoltzTraP2, band interpolation and Boltzmann transport (3 atoms, 6 bands, 372 irreducible k-points): 10 s on 4 vCPUs (AMD EPYC).", "BoltzTraP2, band interpolation and search for valleys (3 atoms, 6 bands, 372 irreducible k-points): 7 s on 4 vCPUs (AMD EPYC).", "Together these used 43 vCPU-minutes."]}}